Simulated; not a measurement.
{"formula": "Os2As3P", "space_group": "Pm", "property": "Mössbauer parameters", "of": {"nucleus": "189Os"}, "method": {"name": "r²SCAN", "program": "dft", "known_error": "These runs use's own PAW data, which differ from the ground state's."}, "notes": ["The parameters are for atoms at rest. Velocities are for the γ ray of 36.2 keV. The coupling is eQVzz, for the ground level's tabulated quadrupole moment Q of +860 mb (Stone, IAEA, INDC(NDS)-0833, 2021). A site's number counts its element's sites in the structure's order.", "The isomer shift is against a source of ¹⁸⁹Ir, from the density at the nucleus by a straight line that is fitted to the measured shifts of 5 sites. So few sites, none of them in an alloy, make the known error itself unsure, and three of them are complex ions, which we calculated in salts of our own choice. We haven't compared this nucleus's calculated couplings with measured ones.", "Spin–orbit coupling is left out, which can move the gradients at and beside Os. In our tests it moved some heavy elements' by next to nothing, and Bi's in Bi₂Se₃ by over half.", "The remaining notes are on the crystal's structure and ground state.", "With spin–orbit coupling a gap in r²SCAN is usually too narrow, so it needn't be nearer the real one than the gap without."], "values": {"sites": {"Os1": {"isomer_shift_mm_per_s": 0.54, "quadrupole_coupling_mm_per_s": 26.93, "Vzz_1e21_V_per_m2": 37.8, "asymmetry": 0.58, "Vzz_axis": "along b"}, "Os2": {"isomer_shift_mm_per_s": 0.57, "quadrupole_coupling_mm_per_s": 26.65, "Vzz_1e21_V_per_m2": 37.4, "asymmetry": 0.61, "Vzz_axis": "along b"}}, "mean_isomer_shift_mm_per_s": 0.56}, "structure": {"cell": {"a": 5.345, "b": 3.015, "c": 6.137, "beta": 90.9}, "sites": [["Os", "1a", 0, 0, 0], ["Os", "1b", 0.4817, 0.5, 0.4852], ["As", "1a", 0.1575, 0, 0.629], ["As", "1a", 0.816, 0, 0.3609], ["As", "1b", 0.6492, 0.5, 0.8677], ["P", "1b", 0.3128, 0.5, 0.129]], "relaxed_in": "r²SCAN", "starting_structure": "a calculated one from the Open Quantum Materials Database"}, "ground_state": {"method": "r²SCAN", "program": "dft", "energy_above_hull_meV_per_atom": 11, "magnetic_order": "none"}, "notes_on_the_results": {"notes": ["By Löwdin's projections in the DFT code, Os1's d orbitals hold 7.15 electrons, and dxy + dx²−y² − (dxz + dyz)/2 − dz² is +0.25, with z along the axis of Vzz; Os2's d orbitals hold 7.16 electrons, and dxy + dx²−y² − (dxz + dyz)/2 − dz² is +0.23, with z along the axis of Vzz. These counts move charge from anions to cations, so they compare only between sites with like neighbours, and to about 0.03 electron. A positive imbalance makes Vzz more positive, but uneven p orbitals, which aren't counted, often outweigh it.", "The remaining notes are on the crystal's structure and ground state.", "At its size, the gap in r²SCAN is typically 20 to 40% too narrow, by our tests, and can be under half the real one."]}, "run_times": {"this_property": ["r²SCAN single point with electric field gradients (6 atoms, 360 k-points): 43 s on 4 vCPUs (Intel Xeon).", "r²SCAN single point (6 atoms, 360 k-points): 22 s on 4 vCPUs (Intel Xeon).", "Together these used 4.3 vCPU-minutes."]}}